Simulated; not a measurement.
{"formula": "La4AgGaO", "space_group": "Cmcm", "property": "electric field gradients and quadrupole couplings", "method": {"name": "r²SCAN", "program": "dft", "known_error": "In our tests on 74 crystals, 83 quadrupole couplings of various elements lay typically 10% from the measured ones, and within 25% four times in five, though small ones can be far off."}, "notes": ["The gradients are for atoms at rest. Vzz is the tensor's principal value of largest size. A coupling is the size of eQVzz/h, for the isotope's tabulated quadrupole moment Q (Stone, IAEA, INDC(NDS)-0833, 2021). A site's number counts its element's sites in the structure's order.", "The remaining notes are on the crystal's structure and ground state.", "r²SCAN puts Cu's and Ag's filled d levels too high, so such a compound's gap is typically 0.6 to 1.1 eV too narrow, and can close."], "caution": "Some of these results are doubtful; see the notes after them.", "values": {"sites": {"La1": {"Vzz_1e21_V_per_m2": -1.72, "asymmetry": 0.17, "isotope": "139La", "quadrupole_coupling_size_MHz": 8.57, "highest_NQR_line_MHz": 1.83}, "La2": {"Vzz_1e21_V_per_m2": 3.99, "asymmetry": 0.64, "isotope": "139La", "quadrupole_coupling_size_MHz": 19.9, "highest_NQR_line_MHz": 4.08}, "La3": {"Vzz_1e21_V_per_m2": 9.0, "asymmetry": 0.98, "isotope": "139La", "quadrupole_coupling_size_MHz": 44.8, "highest_NQR_line_MHz": 8.62}, "Ag": {"Vzz_1e21_V_per_m2": 18.1, "asymmetry": 0.02}, "Ga": {"Vzz_1e21_V_per_m2": 0.23, "asymmetry": 0.38, "Vzz_axis": "along b (towards a neighbouring La)", "isotope": "69Ga", "quadrupole_coupling_size_MHz": 0.953, "highest_NQR_line_MHz": 0.488}, "O": {"Vzz_1e21_V_per_m2": 3.52, "asymmetry": 0.0, "isotope": "17O", "quadrupole_coupling_size_MHz": 2.18, "highest_NQR_line_MHz": 0.654}}}, "structure": {"cell": {"a": 7.109, "b": 15.296, "c": 7.11}, "sites": [["La", "4c", 0, 0.0664, 0.25], ["La", "4c", 0, 0.4319, 0.25], ["La", "8d", 0.25, 0.25, 0], ["Ag", "4c", 0, 0.6202, 0.25], ["Ga", "4c", 0, 0.8715, 0.25], ["O", "4c", 0, 0.2487, 0.25]], "relaxed_in": "r²SCAN", "starting_structure": "a calculated one from the Alexandria database"}, "ground_state": {"method": "r²SCAN", "program": "dft", "energy_above_hull_meV_per_atom": 50, "magnetic_order": "none"}, "notes_on_the_results": {"notes": ["At Ga, a coarser mesh of k-points changes the gradient by 12%.", "By Löwdin's projections, Ga's p orbital along the axis of Vzz holds 0.82 electrons, and the two across it 0.87 each on average. These counts move charge from anions to cations, so they compare only between sites with like neighbours, and to about 0.03 electron. In our tests an imbalance of under 0.2 electron followed the gradient poorly.", "At La1, La2, La3, Ag and O, a coarser mesh of k-points may change the gradient by up to a quarter, or by 0.04 × 10²¹ V/m² where it is small.", "Where the asymmetry is near 1, Vzz's sign and axis say little."]}, "run_times": {"this_property": ["r²SCAN single point with electric field gradients, 2 runs (14 atoms): 15 s (640 k-points) and 22 s (300 k-points) on 16 vCPUs.", "r²SCAN single point (14 atoms, 300 k-points): 17 s on 16 vCPUs (AMD EPYC).", "Together these used 14 vCPU-minutes."]}}